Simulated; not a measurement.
{"formula": "Sc3Pt2Ga4", "space_group": "C2/m", "property": "surface energy and work function", "of": {"face": "(0 0 1)", "termination": "Ga, with Sc at 0.69 Å beneath it as cut"}, "method": {"name": "r²SCAN on a slab", "program": "dft", "known_error": "In our r²SCAN tests, work functions were 0.2 eV too low on average and up to 0.7 (37 faces of 16 crystals), and five elements' mean surface energies within 21% of measurement; compounds' are untested."}, "notes": ["The surface stress is rough: in our test on one face of a metal, it went from 0.8 to 1.9 N/m with the mesh and the thickness.", "The slab is bare and stoichiometric. A learned potential (PET-OMat) chose its cut and starting positions, from which r²SCAN relaxed it. A reconstruction may have been missed, and no other thickness was tried.", "The values leave out spin–orbit coupling."], "values": {"surface_energy_J_per_m2": 1.38, "work_function_eV": 3.93, "tensile_surface_stress_averaged_over_directions_N_per_m": 1.5, "outer_atoms_move_out_from_slab_middle_A": {"Ga": -0.41}}, "structure": {"cell": {"a": 9.726, "b": 4.364, "c": 8.248, "beta": 117.67}, "sites": [["Sc", "2a", 0, 0, 0], ["Sc", "4i", 0.3375, 0, 0.3286], ["Pt", "4i", 0.3897, 0, 0.7249], ["Ga", "4i", 0.0914, 0, 0.4235], ["Ga", "4i", 0.3124, 0, 0.9792]], "relaxed_in": "r²SCAN", "starting_structure": "a calculated one from the Open Quantum Materials Database", "slab": {"atoms": 18, "thickness_A": 14.6, "surface_cell": {"a": 4.36, "b": 5.33, "gamma": 114.2}}}, "ground_state": {"method": "r²SCAN", "program": "dft", "energy_above_hull_meV_per_atom": 17, "magnetic_order": "none"}, "notes_on_the_results": {"notes": ["The cut breaks 18.9 Sc–Ga (2.85 Å), 9.4 Pt–Ga (2.81 Å), 9.4 Sc–Pt (3.07 Å), 4.7 Ga–Ga (2.62 Å) and 4.7 Sc–Sc (3.11 Å) bonds per nm², for the two new faces together."]}, "run_times": {"this_property": ["The learned potential PET-OMat, first guess at the structure, which DFT may not use (9 atoms): 12 s on 4 vCPUs (AMD EPYC).", "The learned potential PET-OMat, screening and relaxations of candidate slabs, 3 runs (at most 112 atoms): from 27 s (1 face) to 4.8 min (14 faces) on 16 vCPUs, summing to 5.8 min.", "r²SCAN relaxation in a fixed cell, 3 runs (cell with vacuum): from 37 s (18 atoms, 81 k-points, 6 steps) to 2.5 min (45 atoms, 20 k-points, 10 steps) on 16 vCPUs (Intel Xeon), summing to 4.3 min.", "r²SCAN single point, 6 runs: from 38 s to 67 s (both of those: 9 atoms, 1,260 k-points) on 16 vCPUs (Intel Xeon), summing to 5.3 min.", "Together these used 4.1 vCPU-hours.", "These runs were for 3 cuts of its faces together."]}}